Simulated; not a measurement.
{"formula": "HgZnTe2", "space_group": "Pmn2_1", "property": "phonon spectrum", "method": {"name": "harmonic phonons by finite displacements in r²SCAN+rVV10", "program": "The DFT code for the forces and phonopy 4.13 for the interpolation, with our own scripts for the force constants and sums", "known_error": "In our tests of r²SCAN on insulators without moments, the highest optical frequency at Γ, without any longitudinal shift, was typically 1.3% from the measured one (91 crystals) and the entropy at 298 K 1.2% (62), with nine in ten within about 6 and 4%, but one soft polar mode was 30% too low."}, "notes": ["The force constants are from frozen waves at 8 distinct wavevectors, on a superlattice that is at least 8 Å across.", "The LO–TO splitting is from Born charges and ε∞ found by perturbation theory with r²SCAN.", "The optical frequencies at Γ are without the shift of the longitudinal modes.", "On a superlattice under 10 Å across the displacements may be off by 5% or more, since it has few of the long waves on which they rest.", "The sums over the modes are given whether or not the crystal survives to each temperature, and leave out anharmonicity and thermal expansion.", "An instability between the calculated wavevectors could be missed, as could a weak one to a uniform strain.", "The Debye temperature is that of a Debye spectrum with the same mean frequency, and can lie far from the usual one, which rests on the sound waves.", "The dispersion's lines are in the reciprocal axes of the conventional cell, and run from Γ up to the wave that doubles the primitive cell. A point with * is interpolated, which is least sure for the lowest branches, and can make a real mode imaginary. At ζ = 0 the longitudinal modes have their shift for that direction. On a superlattice under 10 Å across, a low mode with * can be off by half or more, as one was in our test of HfVGe.", "Wavevectors q are in the reciprocal axes of the conventional cell.", "The values leave out spin–orbit coupling.", "The remaining notes are on the crystal's structure and ground state.", "The ground state's two gaps alone don't show whether spin–orbit coupling has inverted the bands.", "With spin–orbit coupling a gap in r²SCAN+rVV10 is usually too narrow, unless the bands are inverted, so it needn't be nearer the real one than the gap without."], "caution": "The crystal's structure or ground state is in some doubt; see the notes after the results.", "values": {"has_imaginary_modes": false, "highest_frequency_cm-1": 191, "optical_frequencies_at_gamma_cm-1": [11, 25, 25, 39, 44, 44, 98, 100, 121, 125, 126, 129, 130, 132, 146, 161, 165, 169, 170, 178, 180], "highest_longitudinal_frequency_at_gamma_cm-1": 191, "frequencies_at_zone_boundary_cm-1": {"q = (0, 1/2, 0)": [16, 19, 24, 28, 30, 45, 47, 49, 61, 72, 100, 117, 121, 129, 131, 131, 139, 145, 161, 167, 168, 173, 184, 187], "q = (0, 0, 1/2)": [17, 17, 23, 23, 32, 32, 39, 39, 79, 79, 110, 110, 125, 125, 134, 134, 137, 137, 164, 164, 173, 173, 184, 184], "q = (1/2, 1/2, 1/2)": [18, 18, 24, 24, 39, 39, 51, 51, 101, 101, 121, 121, 132, 132, 141, 141, 142, 142, 161, 161, 166, 166, 180, 180], "q = (1/2, 0, 1/2)": [18, 18, 34, 34, 48, 48, 53, 53, 99, 99, 116, 116, 131, 131, 137, 137, 149, 149, 162, 162, 165, 165, 179, 179], "q = (1/2, 1/2, 0)": [19, 19, 26, 26, 37, 37, 64, 64, 93, 93, 121, 121, 129, 129, 133, 133, 145, 145, 164, 164, 167, 167, 178, 178], "q = (0, 1/2, 1/2)": [21, 21, 30, 30, 45, 45, 48, 48, 83, 83, 98, 98, 125, 125, 131, 131, 142, 142, 163, 163, 176, 176, 182, 182], "q = (1/2, 0, 0)": [25, 25, 35, 35, 47, 47, 65, 65, 90, 90, 116, 116, 124, 124, 134, 134, 150, 150, 161, 161, 170, 170, 177, 177]}, "dispersion_cm-1": {"(ζ, 0, 0)": {"ζ = 0": [0, 0, 0, 11, 25, 26, 39, 44, 44, 98, 100, 125, 126, 129, 130, 131, 132, 146, 161, 165, 170, 178, 180, 182], "ζ = 1/8*": [9, 11, 21, 23, 28, 36, 39, 48, 54, 97, 100, 122, 125, 129, 130, 135, 135, 145, 160, 166, 169, 178, 180, 181], "ζ = 1/4*": [18, 20, 30, 31, 40, 41, 44, 66, 70, 96, 102, 118, 124, 129, 130, 139, 141, 144, 157, 166, 168, 177, 178, 180], "ζ = 3/8*": [21, 29, 31, 34, 44, 48, 53, 74, 81, 94, 109, 117, 124, 128, 133, 136, 147, 149, 157, 164, 169, 174, 177, 178], "ζ = 1/2": [25, 25, 35, 35, 47, 47, 65, 65, 90, 90, 116, 116, 124, 124, 134, 134, 150, 150, 161, 161, 170, 170, 177, 177]}, "(0, ζ, 0)": {"ζ = 0": [0, 0, 0, 11, 25, 25, 39, 44, 44, 100, 101, 121, 125, 128, 129, 130, 133, 148, 161, 169, 170, 171, 180, 188], "ζ = 1/8*": [6, 8, 12, 18, 26, 29, 39, 44, 44, 95, 102, 121, 123, 129, 129, 131, 134, 147, 161, 169, 170, 171, 180, 188], "ζ = 1/4*": [13, 14, 14, 27, 30, 38, 41, 44, 46, 88, 102, 121, 121, 129, 129, 133, 136, 146, 161, 169, 169, 172, 181, 187], "ζ = 3/8*": [15, 18, 20, 29, 30, 44, 45, 48, 52, 79, 101, 118, 121, 129, 129, 132, 138, 145, 161, 168, 168, 173, 183, 187], "ζ = 1/2": [16, 19, 24, 28, 30, 45, 47, 49, 61, 72, 100, 117, 121, 129, 131, 131, 139, 145, 161, 167, 168, 173, 184, 187]}, "(0, 0, ζ)": {"ζ = 0": [0, 0, 0, 11, 25, 25, 39, 44, 46, 98, 100, 121, 126, 127, 129, 132, 139, 146, 161, 165, 169, 173, 178, 191], "ζ = 1/8*": [8, 8, 12, 19, 25, 26, 38, 44, 46, 98, 102, 121, 123, 127, 129, 133, 138, 145, 162, 166, 169, 173, 178, 191], "ζ = 1/4*": [13, 14, 15, 24, 30, 34, 35, 43, 49, 97, 105, 117, 122, 128, 129, 134, 138, 143, 162, 167, 170, 173, 179, 189], "ζ = 3/8*": [17, 17, 20, 23, 32, 35, 35, 42, 64, 91, 108, 112, 124, 126, 131, 135, 137, 140, 163, 166, 173, 173, 181, 187], "ζ = 1/2": [17, 17, 23, 23, 32, 32, 39, 39, 79, 79, 110, 110, 125, 125, 134, 134, 137, 137, 164, 164, 173, 173, 184, 184]}}, "density_of_states": {"bin_width_cm-1": 10, "percent_of_modes": [0, 5, 9, 7, 7, 4, 2, 1, 2, 4, 3, 4, 8, 11, 6, 1, 12, 9, 3]}, "mean_frequency_cm-1": 105, "mean_frequency_by_element_cm-1": {"Hg": 61, "Zn": 133, "Te": 112}, "debye_temperature_of_the_mean_frequency_K": 201, "widest_gap_cm-1": 6, "branch_groups": [{"branches": 18, "range_cm-1": [0, 150], "kinetic_energy_percent": {"Te": 54, "Hg": 33, "Zn": 13}}, {"branches": 6, "range_cm-1": [156, 191], "kinetic_energy_percent": {"Zn": 62, "Te": 38}}], "zero_point_energy_meV_per_atom": 19.5, "vibrational_free_energy_meV_per_atom": {"50 K": 17, "100 K": 8, "200 K": -24, "298 K": -68, "600 K": -248, "1000 K": -546}, "vibrational_entropy_J_per_K_mol_atoms": {"50 K": 11.3, "100 K": 22.9, "200 K": 38.2, "298 K": 47.8, "600 K": 65.0, "1000 K": 77.7}, "isochoric_heat_capacity_J_per_K_mol_atoms": {"50 K": 12.9, "100 K": 20.1, "200 K": 23.5, "298 K": 24.3, "600 K": 24.8, "1000 K": 24.9}, "isochoric_specific_heat_at_298_K_J_per_g_K": 0.186, "mean_on_site_force_constant_N_per_m": {"Hg": 68, "Zn": 79, "Te": 112}, "rms_displacement_along_one_axis_at_298_K_Å": {"Hg": 0.203, "Zn": 0.148, "Te": 0.143}, "rms_displacement_along_one_axis_at_0_K_Å": {"Hg": 0.049, "Zn": 0.052, "Te": 0.042}, "rms_displacement_by_axis_at_298_K_Å": {"Hg": {"a": 0.206, "b": 0.19, "c": 0.211}, "Zn": {"a": 0.148, "b": 0.154, "c": 0.14}, "Te": {"a": 0.143, "b": 0.144, "c": 0.142}}}, "structure": {"cell": {"a": 4.429, "b": 7.731, "c": 7.295}, "sites": [["Hg", "2a", 0, 0.0959, 0], ["Zn", "2a", 0, 0.421, 0.4995], ["Te", "2a", 0, 0.0993, 0.6144], ["Te", "2a", 0, 0.4362, 0.1357]], "relaxed_in": "r²SCAN+rVV10", "starting_structure": "a calculated one from the Alexandria database"}, "ground_state": {"method": "r²SCAN+rVV10", "program": "dft", "energy_above_hull_meV_per_atom": 18, "magnetic_order": "none"}, "notes_on_the_results": {"notes": ["The zone's boundary is listed only where a wave doubles the cell. The softest mode there has 76% of its kinetic energy on Hg and 24% on Te, and moves the atoms mostly along a. Hg moves furthest.", "The remaining notes are on the crystal's structure and ground state.", "Another structure of this formula, one built by analogy in space group I-42d, lies 16 meV per atom below the crystal.", "In r²SCAN+rVV10, a gap as narrow as this crystal's is often half the real one, or less."]}, "run_times": {"this_property": ["r²SCAN+rVV10 single point (8 atoms, 256 k-points): 30 s on 4 vCPUs (Intel Xeon).", "r²SCAN+rVV10 single point, 64 runs: from 17 s (8 atoms, 256 k-points) to 66 s (16 atoms, 128 k-points) on 16 vCPUs (Intel Xeon), summing to 46 min.", "r²SCAN DFPT permittivity and Born charges with their ground state (8 atoms, 160 k-points, further k-points of its own for the field's response): 64 s on 16 vCPUs (Intel Xeon).", "phonopy, phonon spectrum and thermal properties from given force constants (8 atoms): 1 s on 4 vCPUs (AMD EPYC).", "phonopy, phonon density of states from given force constants (8 atoms): 1 s on 4 vCPUs (AMD EPYC).", "phonopy, phonon dispersion from given force constants (8 atoms): 1 s on 4 vCPUs (AMD EPYC).", "Together these used 12 vCPU-hours."]}}